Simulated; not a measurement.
{"material": "Ir(111) on TiO₂-ended SrTiO₃(001) (cubic perovskite structure)", "family": "metal films on oxides and halides", "design": {"metal": "Ir(111)", "substrate": "SrTiO3(001):TiO2"}, "interface": "Ir(111) on TiO₂-ended SrTiO₃(001) (cubic perovskite structure)", "metal_structure": "fcc", "model": "A clean film on a clean face, at 0 K. It is strained to a common cell with at least six of its atoms to a layer, and never to a smaller one or a multiple of that, even where the two lattices match, so it usually meets the face at many different sites. The work of adhesion is the work to part them, or twice the metal's surface energy if that is less. The contact angle follows from it by the Young–Dupré equation.", "method": "r²SCAN+rVV10 with PAW at 450 eV, in the DFT code. The learned potential PET-MAD searched for the face's reconstruction and the film's placing, and DFT relaxed the lowest that it found, with the ceramic's lower half held and the film's outer layers rigid. There is no dipole correction. Each material's crystal and surface energy, and an insulator's band edges, were calculated once beforehand, and aren't among this design's timed runs.", "check_against_measurements": {"summary": "The work of adhesion was compared with published wetting, mostly read at second hand (Harding 1970, Ogino 1973, Li 1992, Gladkikh 2015, and others). Nearly all is of liquid drops, whose works were divided by 0.78, the median ratio of the liquids' measured tensions to the calculated surface energies. On 46 pairs, changes were 0.73 J/m² off, against 0.84 for predicting none, but changes of substrate alone were no better than predicting none, and Fe, Co and Ni on silica came out about 1 J/m² too low. So the least change is supported only for a change of metal. A single contact angle, fitted to all pairs, does better, at 0.60. Pairs that reacted in the laboratory were left out, though some are allowed here, such as Ti on MgO. The angle was not scored, and the height and the barrier are unchecked. Three pairs that were found later, on Y₂O₃ and BaTiO₃, were missed by 0.4 to 0.6 J/m², and leave those figures nearly as they are. Only 16 of the listed crystals were compared, so the rest are unchecked, as are films of Sb, Bi and compounds.", "properties": {"work of adhesion": {"bar": "missed, with an error in a change of 0.73 J/m² where at most 0.45 was allowed, and 73% of signs right where 80% were needed", "least_change_taken_as_resolved": "0.8 J/m²"}}, "failed": {"a work of adhesion's change between two substrates": "an error in a change of 0.68 J/m², against a bar of 0.45 and 0.60 for predicting no change"}}, "warnings": ["A barrier below about 1 eV may be no barrier at all, since r²SCAN's Fermi level stops near its own conduction edge, which lies up to 0.8 eV below HSE06's.", "There is no Hubbard U, and no spin unless the metal is a magnet, so electrons that pass to the oxide's cations are poorly described."], "work_of_adhesion_J_per_m2": 1.52, "work_to_part_J_per_m2": 1.52, "work_to_part_before_sides_relax_J_per_m2": 2.44, "work_to_part_by_PET_MAD_J_per_m2": 0.91, "given_back_as_sides_relax_J_per_m2": {"film": 0.18, "ceramic": 0.74}, "contact_angle_degrees": 118, "metal_surface_energy_J_per_m2": 2.91, "ceramic_surface_energy_mean_of_both_faces_J_per_m2": 1.43, "first_layer_above_highest_ceramic_atom_angstrom": 2.15, "first_layer_to_nearest_ceramic_atom": {"Ir–Sr": {"least_angstrom": 4.31, "mean_angstrom": 4.55, "film_atoms": 12, "film_atoms_near_the_least": 9, "near_means_within_angstrom": 0.35}, "Ir–O": {"least_angstrom": 2.13, "mean_angstrom": 2.48, "film_atoms": 12, "film_atoms_near_the_least": 8, "near_means_within_angstrom": 0.35}, "Ir–Ti": {"least_angstrom": 2.52, "mean_angstrom": 2.81, "film_atoms": 12, "film_atoms_near_the_least": 7, "near_means_within_angstrom": 0.35}}, "in_the_top_angstrom_of_a_cell_of_the_bare_face": "2 O and 1 Ti", "area_angstrom2": 75.9, "film_principal_strains": [0.0164, -0.022], "angle_as_laid_between_film_shortest_in_plane_bond_and_face_shortest_repeat_degrees": 14.0, "k_mesh": [5, 2, 1], "electron_barrier_with_HSE06_edges_eV": 0.52, "ceramic_HSE06_gap_on_its_mesh_eV": 3.36, "barrier_range_over_the_middle_atoms_eV": 0.31, "barrier_definition": "The bulk's HSE06 conduction edge, lined up on the electrostatic potential at the slab's middle atoms, less the slab's r²SCAN+rVV10 Fermi level. The range is the span of those atoms' line-ups. That span is between single sites of a thin, relaxed slab, and isn't the mean's error. In 173 test designs the innermost atoms alone moved the mean by at most about 0.25 eV.", "bulk_HSE06_and_r2SCAN_edges_seconds_on_16_CPUs": 19, "structure_relaxed_by_PET_MAD": {"cell_angstrom": [[3.897, 3.897, 0.0], [-11.691, 7.794, 0.0], [0.0, 0.0, 29.824]], "elements": ["Sr", "Sr", "Sr", "Sr", "Sr", "O", "O", "O", "O", "O", "Ti", "Ti", "Ti", "Ti", "Ti", "O", "O", "O", "O", "O", "O", "O", "O", "O", "O", "Sr", "Sr", "Sr", "Sr", "Sr", "O", "O", "O", "O", "O", "Ti", "Ti", "Ti", "Ti", "Ti", "O", "O", "O", "O", "O", "O", "O", "O", "O", "O", "Sr", "Sr", "Sr", "Sr", "Sr", "O", "O", "O", "O", "O", "Ti", "Ti", "Ti", "Ti", "Ti", "O", "O", "O", "O", "O", "O", "O", "O", "O", "O", "Ir", "Ir", "Ir", "Ir", "Ir", "Ir", "Ir", "Ir", "Ir", "Ir", "Ir", "Ir", "Ir", "Ir", "Ir", "Ir", "Ir", "Ir", "Ir", "Ir", "Ir", "Ir", "Ir", "Ir", "Ir", "Ir", "Ir", "Ir", "Ir", "Ir", "Ir", "Ir", "Ir", "Ir", "Ir", "Ir", "Ir", "Ir", "Ir", "Ir", "Ir", "Ir", "Ir", "Ir", "Ir", "Ir", "Ir", "Ir"], "positions_angstrom": [[-7.793, 7.795, 5.688], [-3.896, 3.898, 5.688], [-3.896, 7.795, 5.688], [-11.69, 7.795, 5.688], [0.001, 3.898, 5.688], [-5.846, 9.743, 5.5], [-1.949, 5.846, 5.5], [-5.846, 5.846, 5.5], [1.948, 1.948, 5.5], [-1.949, 1.948, 5.5], [-5.844, 9.743, 7.4], [-1.947, 5.846, 7.4], [-5.844, 5.846, 7.4], [-9.741, 9.743, 7.4], [-1.947, 1.949, 7.4], [-7.794, 9.743, 7.446], [-3.897, 5.846, 7.446], [-7.794, 5.846, 7.446], [0.0, 1.949, 7.446], [0.0, 5.846, 7.446], [-5.844, 7.794, 7.447], [-1.947, 3.897, 7.447], [-5.844, 3.897, 7.447], [-9.741, 7.794, 7.447], [1.95, 3.897, 7.447], [-7.794, 7.794, 9.417], [-3.897, 3.897, 9.417], [-3.897, 7.794, 9.417], [0.0, 0.0, 9.417], [0.0, 3.897, 9.417], [-5.846, 9.743, 9.417], [-1.949, 5.846, 9.417], [-5.846, 5.846, 9.417], [1.948, 1.948, 9.417], [-1.949, 1.948, 9.417], [-5.856, 9.719, 11.342], [-1.949, 5.837, 11.317], [-5.863, 5.84, 11.314], [1.927, 1.93, 11.355], [-1.972, 1.941, 11.34], [-7.763, 9.737, 11.375], [-3.892, 5.875, 11.42], [-7.768, 5.816, 11.337], [-0.013, 1.96, 11.383], [-0.019, 5.847, 11.353], [-5.848, 7.77, 11.363], [-1.968, 3.926, 11.342], [-5.813, 3.901, 11.409], [-9.724, 7.778, 11.385], [1.945, 3.927, 11.373], [-7.836, 7.761, 13.302], [-3.873, 3.913, 13.311], [-3.899, 7.782, 13.308], [-7.833, 11.638, 13.292], [-0.017, 3.851, 13.295], [-5.672, 9.627, 13.346], [-1.945, 5.834, 13.427], [-5.886, 5.833, 13.421], [1.981, 1.989, 13.242], [-2.07, 2.128, 13.338], [-5.941, 9.732, 15.259], [-1.883, 5.876, 15.31], [-5.856, 5.836, 15.298], [-9.822, 9.62, 15.181], [-1.907, 1.836, 15.242], [-7.767, 9.647, 15.06], [-3.989, 5.472, 15.479], [-7.719, 6.131, 15.566], [-0.01, 1.917, 14.972], [0.028, 6.233, 15.431], [-5.501, 7.826, 15.429], [-1.708, 4.018, 15.552], [-6.273, 3.847, 15.474], [-9.795, 7.796, 14.972], [1.855, 3.936, 15.056], [-8.395, 11.137, 17.803], [-15.582, 20.265, 17.803], [-10.984, 11.736, 17.811], [-6.454, 13.074, 17.806], [-17.538, 18.3, 17.829], [-14.232, 15.108, 17.591], [-9.676, 16.202, 17.618], [-9.026, 13.691, 17.836], [-16.912, 15.669, 17.565], [-12.197, 17.011, 17.585], [-11.643, 14.306, 17.573], [-14.994, 17.669, 17.627], [-7.961, 12.634, 19.998], [-18.998, 17.835, 19.975], [-10.57, 13.302, 19.941], [-9.907, 10.688, 19.981], [-17.043, 19.785, 19.99], [-13.787, 16.565, 19.84], [-13.172, 13.944, 19.828], [-8.603, 15.253, 19.965], [-16.406, 17.158, 19.925], [-15.739, 14.602, 19.82], [-11.213, 15.876, 19.846], [-14.448, 19.117, 19.896], [-7.512, 14.138, 22.111], [-6.862, 11.54, 22.111], [-10.11, 14.787, 22.111], [-9.46, 12.189, 22.111], [-8.811, 9.591, 22.111], [-13.357, 18.035, 22.111], [-12.708, 15.437, 22.111], [-12.058, 12.839, 22.111], [-15.955, 18.684, 22.111], [-15.306, 16.086, 22.111], [-14.656, 13.488, 22.111], [-17.904, 16.736, 22.111], [-8.378, 11.107, 24.324], [-15.522, 20.2, 24.324], [-10.976, 11.756, 24.324], [-6.429, 13.055, 24.324], [-17.471, 18.251, 24.324], [-14.223, 15.004, 24.324], [-9.677, 16.303, 24.324], [-9.027, 13.705, 24.324], [-16.821, 15.653, 24.324], [-12.275, 16.952, 24.324], [-11.625, 14.354, 24.324], [-14.873, 17.602, 24.324]]}, "structure_relaxed_by_DFT": {"cell_angstrom": [[3.897, 3.897, 0.0], [-11.691, 7.794, 0.0], [0.0, 0.0, 29.824]], "elements": ["Sr", "Sr", "Sr", "Sr", "Sr", "O", "O", "O", "O", "O", "Ti", "Ti", "Ti", "Ti", "Ti", "O", "O", "O", "O", "O", "O", "O", "O", "O", "O", "Sr", "Sr", "Sr", "Sr", "Sr", "O", "O", "O", "O", "O", "Ti", "Ti", "Ti", "Ti", "Ti", "O", "O", "O", "O", "O", "O", "O", "O", "O", "O", "Sr", "Sr", "Sr", "Sr", "Sr", "O", "O", "O", "O", "O", "Ti", "Ti", "Ti", "Ti", "Ti", "O", "O", "O", "O", "O", "O", "O", "O", "O", "O", "Ir", "Ir", "Ir", "Ir", "Ir", "Ir", "Ir", "Ir", "Ir", "Ir", "Ir", "Ir", "Ir", "Ir", "Ir", "Ir", "Ir", "Ir", "Ir", "Ir", "Ir", "Ir", "Ir", "Ir", "Ir", "Ir", "Ir", "Ir", "Ir", "Ir", "Ir", "Ir", "Ir", "Ir", "Ir", "Ir", "Ir", "Ir", "Ir", "Ir", "Ir", "Ir", "Ir", "Ir", "Ir", "Ir", "Ir", "Ir"], "positions_angstrom": [[-7.793, 7.795, 5.688], [-3.896, 3.898, 5.688], [-3.896, 7.795, 5.688], [-11.69, 7.795, 5.688], [0.001, 3.898, 5.688], [-5.846, 9.743, 5.5], [-1.949, 5.846, 5.5], [-5.846, 5.846, 5.5], [1.948, 1.948, 5.5], [-1.949, 1.948, 5.5], [-5.844, 9.743, 7.4], [-1.947, 5.846, 7.4], [-5.844, 5.846, 7.4], [-9.741, 9.743, 7.4], [-1.947, 1.949, 7.4], [-7.794, 9.743, 7.446], [-3.897, 5.846, 7.446], [-7.794, 5.846, 7.446], [0.0, 1.949, 7.446], [0.0, 5.846, 7.446], [-5.844, 7.794, 7.447], [-1.947, 3.897, 7.447], [-5.844, 3.897, 7.447], [-9.741, 7.794, 7.447], [1.95, 3.897, 7.447], [-7.794, 7.794, 9.417], [-3.897, 3.897, 9.417], [-3.897, 7.794, 9.417], [0.0, 0.0, 9.417], [0.0, 3.897, 9.417], [-5.846, 9.743, 9.417], [-1.949, 5.846, 9.417], [-5.846, 5.846, 9.417], [1.948, 1.948, 9.417], [-1.949, 1.948, 9.417], [-5.858, 9.707, 11.351], [-1.943, 5.842, 11.315], [-5.853, 5.85, 11.316], [1.94, 1.938, 11.357], [-1.984, 1.934, 11.35], [-7.779, 9.734, 11.319], [-3.887, 5.866, 11.383], [-7.785, 5.832, 11.367], [-0.005, 1.946, 11.433], [-0.021, 5.852, 11.299], [-5.842, 7.772, 11.3], [-1.958, 3.908, 11.371], [-5.825, 3.907, 11.38], [-9.742, 7.79, 11.434], [1.935, 3.912, 11.318], [-7.83, 7.766, 13.32], [-3.876, 3.916, 13.273], [-3.884, 7.806, 13.277], [-7.845, 11.642, 13.192], [-0.03, 3.855, 13.314], [-5.812, 9.541, 13.318], [-1.908, 5.868, 13.354], [-5.833, 5.884, 13.352], [2.104, 2.11, 13.3], [-2.152, 1.979, 13.322], [-5.892, 9.698, 15.283], [-1.917, 5.9, 15.243], [-5.796, 5.854, 15.243], [-9.98, 9.508, 15.181], [-2.001, 1.897, 15.288], [-7.75, 9.342, 15.409], [-3.895, 5.513, 15.335], [-7.655, 6.174, 15.409], [-0.087, 1.796, 14.817], [0.026, 6.36, 15.384], [-5.34, 7.826, 15.384], [-1.63, 4.042, 15.4], [-6.191, 3.903, 15.341], [-9.89, 7.713, 14.812], [1.524, 3.946, 15.408], [-8.206, 11.285, 17.684], [-15.431, 20.407, 17.532], [-10.778, 11.84, 17.517], [-6.323, 13.163, 17.678], [-17.375, 18.419, 17.674], [-14.096, 15.202, 17.468], [-9.528, 16.306, 17.506], [-8.845, 13.811, 17.671], [-16.749, 15.758, 17.487], [-12.055, 17.102, 17.464], [-11.513, 14.433, 17.49], [-14.85, 17.776, 17.501], [-7.813, 12.731, 19.858], [-18.846, 17.933, 19.811], [-10.406, 13.398, 19.751], [-9.747, 10.801, 19.804], [-16.86, 19.905, 19.822], [-13.642, 16.659, 19.712], [-13.014, 14.039, 19.704], [-8.41, 15.376, 19.777], [-16.26, 17.267, 19.773], [-15.588, 14.697, 19.685], [-11.056, 15.977, 19.707], [-14.307, 19.229, 19.705], [-7.354, 14.246, 21.955], [-6.705, 11.648, 21.955], [-9.952, 14.895, 21.955], [-9.303, 12.297, 21.955], [-8.653, 9.699, 21.955], [-13.2, 18.143, 21.955], [-12.55, 15.545, 21.955], [-11.901, 12.947, 21.955], [-15.798, 18.792, 21.955], [-15.148, 16.194, 21.955], [-14.499, 13.596, 21.955], [-17.746, 16.844, 21.955], [-8.22, 11.215, 24.169], [-15.365, 20.308, 24.169], [-10.818, 11.864, 24.169], [-6.272, 13.163, 24.169], [-17.313, 18.359, 24.169], [-14.066, 15.112, 24.169], [-9.519, 16.411, 24.169], [-8.87, 13.813, 24.169], [-16.664, 15.761, 24.169], [-12.117, 17.06, 24.169], [-11.468, 14.462, 24.169], [-14.715, 17.71, 24.169]]}, "run_times": ["search of a film's placings with PET-MAD (123 atoms): 115 s on 16 vCPUs (AMD EPYC).", "r²SCAN+rVV10 relaxation of a slab, 5 runs (48 to 123 atoms): 31 to 1,067 s each on 16 vCPUs (AMD EPYC).", "r²SCAN+rVV10 levels of a slab (123 atoms): 142 s on 16 vCPUs (AMD EPYC)."]}